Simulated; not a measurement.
{"formula": "V6O7F5", "space_group": "P1", "property": "relaxed structure and formation energy", "method": {"name": "r²SCAN+U (U = 1 eV on V)", "program": "dft", "known_error": "On oxides and halides with a U in our tests, it missed measured formation enthalpies by 0.03 eV per atom and volumes by 1% on average. Its competing phases and elements may have used any of our builds. Put on one zero, their energies agreed within 0.13 meV per atom in nine of ten, but about one magnetic run in fifty ended in another state."}, "notes": ["A learned potential took the relaxation's first steps, and DFT finished it. No distortion of lower symmetry was looked for, except any that an order of spins or orbitals brings, so the crystal may be unstable against one.", "The hull is built from a list of measured and predicted phases of these elements, in the same method. Most of those were relaxed by a learned potential and then loosely by DFT, which in a few left the potential's cell as it was.", "The energies of the metals with a U, and of O₂, F₂ and Cl₂, each have a shift that is fitted to measured formation enthalpies.", "In our tests on fluorides of Cr and Co, the method favoured the metal's higher valence by about 0.2 eV per metal atom, which bears on the energy above the hull.", "A label such as V1 counts that element's sites, in the structure's order.", "The formation energy is relative to V's fitted energy, O₂'s fitted energy and F₂'s fitted energy.", "In our tests on oxides, the gap in r²SCAN with a U missed measured ones by 0.5 eV on average, and was about as often too wide as too narrow.", "r²SCAN+U can choose the wrong magnetic order, or give one to a crystal that really has none."], "caution": "Some of these results are doubtful; see the notes after them.", "structure": {"cell": {"a": 4.582, "b": 5.511, "c": 7.658, "alpha": 86.21, "beta": 89.74, "gamma": 89.89}, "sites": [["V", "1a", 0, 0, 0], ["V", "1a", 0.0015, 0.3113, 0.6355], ["V", "1a", 0.0153, 0.6463, 0.3348], ["V", "1a", 0.5121, 0.1497, 0.3182], ["V", "1a", 0.5413, 0.4665, 0.9768], ["V", "1a", 0.5705, 0.8226, 0.6617], ["O", "1a", 0.2262, 0.3584, 0.4113], ["O", "1a", 0.3236, 0.1808, 0.0767], ["O", "1a", 0.7217, 0.1139, 0.5456], ["O", "1a", 0.7361, 0.7808, 0.8938], ["O", "1a", 0.8171, 0.6191, 0.5505], ["O", "1a", 0.8323, 0.9431, 0.2186], ["O", "1a", 0.8343, 0.2766, 0.8796], ["F", "1a", 0.2236, 0.0108, 0.7511], ["F", "1a", 0.2327, 0.682, 0.0945], ["F", "1a", 0.3205, 0.8529, 0.4347], ["F", "1a", 0.3249, 0.5174, 0.749], ["F", "1a", 0.7284, 0.443, 0.2138]], "relaxed_in": "r²SCAN+U (U = 1 eV on V)", "before_relaxation": {"source": "a calculated one from the Materials Project", "space_group": "P1", "cell": {"a": 4.678, "b": 5.62, "c": 7.8, "alpha": 86.37, "beta": 89.72, "gamma": 89.96}, "sites": [["V", "1a", 0, 0, 0], ["V", "1a", 0.0021, 0.3082, 0.6357], ["V", "1a", 0.0155, 0.6431, 0.3334], ["V", "1a", 0.5127, 0.1464, 0.3193], ["V", "1a", 0.5407, 0.4674, 0.9772], ["V", "1a", 0.568, 0.82, 0.6608], ["O", "1a", 0.2218, 0.3534, 0.4127], ["O", "1a", 0.3206, 0.1778, 0.0769], ["O", "1a", 0.7181, 0.1129, 0.5451], ["O", "1a", 0.737, 0.7797, 0.8964], ["O", "1a", 0.8204, 0.6163, 0.5505], ["O", "1a", 0.8331, 0.9433, 0.2182], ["O", "1a", 0.8338, 0.2733, 0.8815], ["F", "1a", 0.2229, 0.0091, 0.7516], ["F", "1a", 0.2297, 0.6797, 0.0923], ["F", "1a", 0.3252, 0.8459, 0.4321], ["F", "1a", 0.3256, 0.5157, 0.7494], ["F", "1a", 0.7229, 0.4426, 0.2145]]}}, "values": {"formation_energy_eV_per_atom": -2.758, "energy_above_hull_meV_per_atom": 30, "band_gap_eV": 0.06, "gap_is_direct": false, "least_direct_gap_eV": 0.1, "density_g_per_cm3": 4.41, "volume_Å3_per_atom": 10.72, "magnetic_order": "ferromagnetic", "kind_of_order_is_decided_in_this_method": true, "net_moment_μB_per_formula_unit": 11.0, "dimensions_of_bonding": 3, "is_polar": true, "nearest_neighbours_Å": {"V–O": 1.84, "V–F": 1.99}, "neighbours": {"V1": "4 O at 1.85 to 1.93 Å and 2 F at 2.14 and 2.16 Å [VO₄F₂ octahedron, uneven bonds, angles 78 to 111°]", "V2": "4 O at 1.85 to 2.01 Å and 2 F at 2.09 and 2.10 Å [VO₄F₂ octahedron, uneven bonds, angles 76 to 100°]", "V3": "3 O (1 at 1.88, 1 at 1.92 and 1 at 2.00 Å) and 3 F (1 at 1.99, 1 at 2.00 and 1 at 2.09 Å) [VO₃F₃ octahedron, angles 77 to 102°]", "V4": "4 O at 1.91 to 2.04 Å and 2 F at 2.01 and 2.02 Å [VO₄F₂ octahedron, angles 78 to 103°]", "V5": "3 O (1 at 1.88, 1 at 1.97 and 1 at 2.01 Å) and 3 F (2 at 2.01 and 1 at 2.08 Å) [VO₃F₃ octahedron, angles 82 to 98°]", "V6": "3 O (1 at 1.84, 1 at 1.91 and 1 at 1.93 Å) and 3 F (1 at 2.04, 1 at 2.08 and 1 at 2.10 Å) [VO₃F₃ octahedron, uneven bonds, angles 78 to 109°]", "O1, O3 and O7": "3 V at 1.85 to 2.01 Å", "O2, O4 and O6": "3 V at 1.85 to 2.04 Å", "O5": "3 V (1 at 1.84, 1 at 1.88 and 1 at 1.97 Å)", "F1 and F2": "3 V at 2.04 to 2.16 Å", "F3 and F5": "3 V at 1.99 to 2.08 Å", "F4": "3 V (1 at 2.01 and 2 at 2.10 Å)"}, "shortest_distances_of_other_pairs_Å": {"V–V": 2.85}, "lowest_mixture_of_other_formulas": [{"formula": "VOF", "space_group": "Pmn2_1", "share_of_atoms": 0.667, "formation_energy_eV_per_atom": -2.847, "structure_is_from": "our own calculations"}, {"formula": "V2O3F", "space_group": "Imma", "share_of_atoms": 0.333, "formation_energy_eV_per_atom": -2.67, "structure_is_from": "the Materials Project"}], "energy_above_that_mixture_meV_per_atom": 30}, "notes_on_the_results": {"notes": ["Through their 4 O and 2 F, V1, V2 and V4 each share edges with 2 V, and corners with 8 V (V–O/F–V 123 to 138°). Through their 3 O and 3 F, V3, V5 and V6 each share edges with 2 V, and corners with 8 V (V–O/F–V 123 to 138°).", "Another structure of this formula, one from the Materials Project in space group Pm, lies 4 meV per atom below the crystal, which counts as a tie, and has nearly the same volume.", "Occupations of the d shells' natural orbitals, out of 1 for each spin, with U = 1 eV on V: V1, majority 0.98, 0.41, 0.35, 0.32, 0.26 and minority 0.27, 0.22, 0.15, 0.13, 0.09; V2, majority 0.93 × 2, 0.28, 0.24, 0.23 and minority 0.21, 0.18, 0.10, 0.08, 0.06; V3, majority 0.96, 0.92, 0.30, 0.24, 0.17 and minority 0.23, 0.16, 0.10, 0.08, 0.07; V4, majority 0.98, 0.95, 0.30, 0.23, 0.18 and minority 0.22, 0.15, 0.10, 0.07, 0.05. Other sites are left out.", "The electrons with a U may settle in several states, and this is the lowest that a search found in this cell.", "The band gap is indirect, from a point near k = (−0.02, 0.28, 0.03) to a point near k = (−0.04, 0.01, 0.15). Both edges of the gap belong to the majority spin. The least direct gap within one spin lies at Γ. Here k is in the reciprocal axes of the conventional cell."]}, "run_times": {"relaxation_and_ground_state": ["The learned potential PET-OMat, first guess at the structure, which DFT may not use (18 atoms): 12 s on 4 vCPUs (AMD EPYC).", "r²SCAN+U single point, 56 runs: from 13 s (18 atoms, 144 k-points, light settings) to 5.6 min (36 atoms, 240 k-points, spin-polarised) on 16 vCPUs, summing to 54 min.", "r²SCAN+U single point, 2 runs (18 atoms, 24 k-points, spin-polarised, light settings): 21 to 34 s each on 4 vCPUs (Intel Xeon).", "r²SCAN+U search for the lowest filling of the orbitals, 2 runs (18 atoms, 18 k-points, spin-polarised, light settings): 35 s to 8.7 min each on 4 vCPUs (Intel Xeon).", "r²SCAN+U relaxation, 8 runs (spin-polarised): from 58 s (18 atoms, 96 k-points, 7 steps) to 4.9 min (18 atoms, 192 k-points, 9 steps) on 16 vCPUs, summing to 18 min.", "r²SCAN+U single point with band energies, 2 runs (18 atoms, 480 k-points, spin-polarised): 1.7 min (bands at 24 k-points) and 1.9 min (bands at 575 k-points) on 16 vCPUs.", "Together these used 21 vCPU-hours."]}}